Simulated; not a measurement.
{"formula": "Ba2MgGa2As4", "space_group": "C2/m", "property": "phonon spectrum", "method": {"name": "harmonic phonons by finite displacements in r²SCAN+rVV10", "program": "The DFT code for the forces and phonopy 4.13 for the interpolation, with our own scripts for the force constants and sums", "known_error": "In our tests of r²SCAN on insulators without moments, the highest optical frequency at Γ, without any longitudinal shift, was typically 1.3% from the measured one (91 crystals) and the entropy at 298 K 1.2% (62), with nine in ten within about 6 and 4%, but one soft polar mode was 30% too low."}, "notes": ["The force constants are from frozen waves at 6 distinct wavevectors, on a superlattice that is at least 8 Å across.", "The band gap in r²SCAN+rVV10 is too small for Born charges, so the LO–TO splitting is left out near Γ, and the top of each band of modes may be too low. So may the highest frequency, and any gap between the bands may be too wide or not be real.", "On a superlattice under 10 Å across the displacements may be off by 5% or more, since it has few of the long waves on which they rest.", "The sums over the modes are given whether or not the crystal survives to each temperature, and leave out anharmonicity and thermal expansion.", "An instability between the calculated wavevectors could be missed, as could a weak one to a uniform strain.", "The Debye temperature is that of a Debye spectrum with the same mean frequency, and can lie far from the usual one, which rests on the sound waves.", "The dispersion's lines are in the reciprocal axes of the conventional cell, and run from Γ up to the wave that doubles the primitive cell. A point with * is interpolated, which is least sure for the lowest branches, and can make a real mode imaginary. On a superlattice under 10 Å across, a low mode with * can be off by half or more, as one was in our test of HfVGe. Without the LO–TO splitting, its longitudinal modes may be too low at ζ = 0, and any interpolated point is less sure.", "Wavevectors q are in the reciprocal axes of the conventional cell."], "caution": "Some of these results are doubtful; see the notes after them.", "structure": {"cell": {"a": 15.852, "b": 4.05, "c": 7.523, "beta": 108.85}, "sites": [["Ba", "4i", 0.1227, 0, 0.5479], ["Mg", "2a", 0, 0, 0], ["Ga", "4i", 0.334, 0, 0.0171], ["As", "4i", 0.2132, 0, 0.1899], ["As", "4i", 0.4831, 0, 0.2358]], "relaxed_in": "r²SCAN+rVV10", "starting_structure": "a calculated one from the Alexandria database"}, "values": {"has_imaginary_modes": false, "highest_frequency_cm-1": 290, "optical_frequencies_at_gamma_cm-1": [52, 62, 68, 72, 82, 86, 89, 95, 97, 101, 106, 108, 113, 144, 160, 167, 192, 196, 198, 204, 221, 232, 260, 273], "frequencies_at_zone_boundary_cm-1": {"q = (1, 0, 1/2)": [34, 41, 42, 52, 69, 70, 71, 72, 82, 95, 96, 96, 101, 112, 119, 138, 143, 150, 170, 190, 196, 198, 210, 221, 240, 250, 284], "q = (0, 0, 1/2)": [37, 42, 50, 54, 56, 67, 67, 85, 87, 91, 93, 98, 100, 110, 113, 119, 137, 159, 171, 195, 196, 197, 204, 220, 233, 259, 290], "q = (1, 0, 0)": [39, 46, 46, 49, 70, 70, 76, 80, 81, 87, 88, 100, 100, 105, 111, 136, 148, 150, 176, 190, 196, 198, 202, 221, 242, 258, 277], "q = (1/2, 1/2, 1/2)": [52, 58, 61, 70, 81, 83, 84, 86, 97, 98, 108, 121, 124, 128, 129, 138, 139, 152, 164, 192, 194, 207, 214, 221, 223, 247, 256], "q = (1/2, 1/2, 0)": [54, 60, 67, 78, 79, 83, 83, 93, 96, 99, 104, 105, 113, 125, 136, 141, 142, 152, 168, 192, 192, 208, 216, 221, 221, 242, 262]}, "dispersion_cm-1": {"(ζ, 0, 0)": {"ζ = 0": [0, 0, 0, 52, 62, 68, 72, 82, 86, 89, 95, 97, 101, 106, 108, 113, 144, 160, 167, 192, 196, 198, 204, 221, 232, 260, 273], "ζ = 1/2*": [24, 25, 41, 50, 64, 71, 71, 81, 82, 88, 93, 97, 104, 107, 111, 124, 142, 156, 173, 191, 196, 198, 204, 221, 236, 261, 274], "ζ = 1": [39, 46, 46, 49, 70, 70, 76, 80, 81, 87, 88, 100, 100, 105, 111, 136, 148, 150, 176, 190, 196, 198, 202, 221, 242, 258, 277]}, "(0, ζ, 0)": {"ζ = 0": [0, 0, 0, 52, 62, 68, 72, 82, 86, 89, 95, 97, 101, 106, 108, 113, 144, 160, 167, 192, 196, 198, 204, 221, 232, 260, 273], "ζ = 1/2*": [54, 58, 66, 77, 78, 83, 85, 85, 97, 101, 106, 109, 113, 124, 136, 139, 143, 152, 168, 191, 192, 208, 216, 221, 221, 242, 262], "ζ = 1": [39, 46, 46, 49, 70, 70, 76, 80, 81, 87, 88, 100, 100, 105, 111, 136, 148, 150, 176, 190, 196, 198, 202, 221, 242, 258, 277]}, "(0, 0, ζ)": {"ζ = 0": [0, 0, 0, 52, 62, 68, 72, 82, 86, 89, 95, 97, 101, 106, 108, 113, 144, 160, 167, 192, 196, 198, 204, 221, 232, 260, 273], "ζ = 1/4*": [23, 24, 50, 51, 54, 70, 71, 79, 83, 91, 92, 97, 104, 107, 111, 119, 141, 159, 169, 191, 196, 198, 204, 221, 232, 259, 282], "ζ = 1/2": [37, 42, 50, 54, 56, 67, 67, 85, 87, 91, 93, 98, 100, 110, 113, 119, 137, 159, 171, 195, 196, 197, 204, 220, 233, 259, 290]}}, "density_of_states": {"bin_width_cm-1": 20, "percent_of_modes": [0, 2, 8, 13, 16, 11, 10, 6, 4, 8, 7, 7, 4, 3, 0]}, "mean_frequency_cm-1": 134, "mean_frequency_by_element_cm-1": {"Ba": 79, "Mg": 178, "Ga": 154, "As": 141}, "debye_temperature_of_the_mean_frequency_K": 258, "widest_gap_cm-1": 8, "branch_groups": [{"branches": 19, "range_cm-1": [0, 176], "kinetic_energy_percent": {"As": 44, "Ba": 31, "Ga": 18}}, {"branches": 8, "range_cm-1": [184, 290], "kinetic_energy_percent": {"As": 45, "Ga": 32, "Mg": 22}}], "zero_point_energy_meV_per_atom": 25.0, "vibrational_free_energy_meV_per_atom": {"50 K": 24, "100 K": 18, "200 K": -6, "298 K": -41, "600 K": -194, "1000 K": -457}, "vibrational_entropy_J_per_K_mol_atoms": {"50 K": 5.8, "100 K": 15.7, "200 K": 30.1, "298 K": 39.4, "600 K": 56.5, "1000 K": 69.1}, "isochoric_heat_capacity_J_per_K_mol_atoms": {"50 K": 10.2, "100 K": 18.1, "200 K": 22.8, "298 K": 23.9, "600 K": 24.7, "1000 K": 24.8}, "isochoric_specific_heat_at_298_K_J_per_g_K": 0.292, "mean_on_site_force_constant_N_per_m": {"Ba": 57, "Mg": 52, "Ga": 117, "As": 102}, "rms_displacement_along_one_axis_at_298_K_Å": {"Ba": 0.112, "Mg": 0.152, "Ga": 0.105, "As": 0.101}, "rms_displacement_along_one_axis_at_0_K_Å": {"Ba": 0.042, "Mg": 0.071, "Ga": 0.045, "As": 0.044}, "rms_displacement_by_axis_at_298_K_Å": {"Ba": {"a": 0.11, "b": 0.109, "c": 0.12}, "Mg": {"a": 0.2, "b": 0.108, "c": 0.111}, "Ga": {"a": 0.107, "b": 0.099, "c": 0.114}, "As": {"a": 0.106, "b": 0.099, "c": 0.102}}}, "ground_state": {"method": "r²SCAN+rVV10", "program": "dft", "energy_above_hull_meV_per_atom": 64, "magnetic_order": "none"}, "notes_on_the_results": {"notes": ["With so small a gap the electrons are smeared by 0.15 eV, as a metal's are, which can put some of them across it.", "The zone's boundary is listed only where a wave doubles the cell. The softest mode there has 47% of its kinetic energy on Ba, 35% on As and 18% on Ga, and moves the atoms mostly along b.", "The remaining notes are on the crystal's structure and ground state.", "In r²SCAN+rVV10, a gap as narrow as this crystal's is often half the real one, or less."]}, "run_times": {"this_property": ["r²SCAN+rVV10 single point, 81 runs: from 6 s (9 atoms, 288 k-points) to 73 s (18 atoms, 144 k-points) on 16 vCPUs, summing to 37 min.", "phonopy, phonon spectrum and thermal properties from given force constants (9 atoms): 2 s on 4 vCPUs (AMD EPYC).", "phonopy, phonon density of states from given force constants (9 atoms): 2 s on 4 vCPUs (AMD EPYC).", "phonopy, phonon dispersion from given force constants (9 atoms): 1 s on 4 vCPUs (AMD EPYC).", "Together these used 9.9 vCPU-hours."]}}